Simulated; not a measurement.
{"formula": "W3Ni2N", "space_group": "P4_132", "property": "relaxed structure and formation energy", "method": {"name": "r²SCAN", "program": "our DFT code", "known_error": "On alloys and other crystals with few anions or none in our tests, it missed measured formation enthalpies by 0.05 eV per atom and volumes by 1.5% on average. Its competing phases and elements may have used one too. Put on one zero, their energies agreed within 0.13 meV per atom in nine of ten, but about one magnetic run in fifty ended in another state."}, "notes": ["A learned potential took the relaxation's first steps, and DFT finished it. No distortion of lower symmetry was looked for, except any that an order of spins or orbitals brings, so the crystal may be unstable against one.", "The values with spin–orbit coupling rest on a further run, with no atom moved. All the others leave it out. In our tests on six compounds, our DFT code and VASP differed by 0.01 eV per atom on average in the coupling's effect on the formation energy.", "The hull is built from a list of measured and predicted phases of these elements, in the same method. Most of those were relaxed by a learned potential and then loosely by DFT, which in a few left the potential's cell as it was.", "In our tests the cohesive energies of 22 transition metals missed by 0.4 eV per atom on average, and a compound carries its elements' errors in proportion.", "The states at the Fermi level are averaged over about 0.1 eV.", "The formation energy is relative to bcc W, ferromagnetic fcc Ni and N₂ molecules.", "Our list of phases has no other structure of this formula, so none was compared."], "structure": {"cell": {"a": 6.625}, "sites": [["W", "12d", 0.125, 0.1998, 0.4498], ["Ni", "8c", 0.0659, 0.0659, 0.0659], ["N", "4a", 0.375, 0.375, 0.375]], "relaxed_in": "r²SCAN", "before_relaxation": {"source": "a calculated one from the Materials Project", "space_group": "P4_132", "cell": {"a": 6.636}, "sites": [["W", "12d", 0.125, 0.1999, 0.4499], ["Ni", "8c", 0.0663, 0.0663, 0.0663], ["N", "4a", 0.375, 0.375, 0.375]]}}, "values": {"formation_energy_eV_per_atom": -0.191, "energy_above_hull_meV_per_atom": 0, "cohesive_energy_eV_per_atom": 6.52, "band_gap_eV": 0.0, "states_at_fermi_level_per_eV_per_atom": 0.39, "unenhanced_sommerfeld_coefficient_mJ_per_K2_per_mol_of_atoms": 0.91, "density_g_per_cm3": 15.6, "volume_Å3_per_atom": 12.11, "magnetic_order": "none", "formation_energy_with_spin_orbit_eV_per_atom": -0.172, "band_gap_with_spin_orbit_eV": 0.0, "states_at_fermi_level_with_spin_orbit_per_eV_per_atom": 0.39, "dimensions_of_bonding": 3, "is_polar": false, "nearest_neighbours_Å": {"W–N": 2.08, "Ni–Ni": 2.47}, "neighbours": {"W": "2 N at 2.08 Å (154° apart), 6 Ni (2 at 2.72, 2 at 2.74 and 2 at 2.81 Å) and 6 W (4 at 2.76 and 2 at 2.84 Å)", "Ni": "3 Ni at 2.47 Å and 9 W (3 at 2.72, 3 at 2.74 and 3 at 2.81 Å)", "N": "6 W at 2.08 Å"}, "lowest_mixture_of_other_formulas": [{"formula": "WNi3", "space_group": "Pmmn", "share_of_atoms": 0.444, "formation_energy_eV_per_atom": -0.068, "structure_is_by_analogy": true}, {"formula": "WN", "space_group": "Pm-3m", "share_of_atoms": 0.333, "formation_energy_eV_per_atom": -0.481, "structure_is_from": "OQMD"}, {"formula": "W", "share_of_atoms": 0.222}], "energy_above_that_mixture_meV_per_atom": -1}, "notes_on_the_results": {"notes": ["The relaxed crystal is itself among the listed phases, one from the Materials Project, and the Materials Project or the COD lists a sample in its space group.", "No lower state came from starting with parallel or opposed spins."]}, "run_times": {"relaxation_and_ground_state": ["The learned potential PET-OMat, first guess at the structure, which DFT may not use (24 atoms): 7 s on 4 vCPUs (AMD EPYC).", "Our DFT code, r²SCAN single point, 7 runs (24 atoms): from 17 s (108 k-points, light settings) to 38 s (108 k-points, spin-polarised, light settings) on 4 vCPUs (AMD EPYC), summing to 3.0 min.", "Our DFT code, r²SCAN single point, 5 runs: from 21 s (24 atoms, 108 k-points, spin-polarised, light settings) to 73 s (48 atoms, 54 k-points, spin-polarised, light settings) on 16 vCPUs (AMD EPYC), summing to 3.3 min.", "Our DFT code, r²SCAN relaxation (24 atoms, 128 k-points, 5 steps): 18 s on 16 vCPUs (AMD EPYC).", "Our DFT code, r²SCAN single point with band energies (24 atoms, 256 k-points, bands at 48 k-points): 23 s on 16 vCPUs (AMD EPYC).", "Our DFT code, r²SCAN single point with density of states (24 atoms, 54 k-points, 432-point k-mesh for the density of states): 36 s on 4 vCPUs (AMD EPYC).", "Our DFT code, r²SCAN+SOC single point with density of states (24 atoms, 54 k-points, 432-point k-mesh for the density of states): 50 s on 16 vCPUs (AMD EPYC).", "Together these used 92 vCPU-minutes."]}}